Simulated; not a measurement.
{"formula": "ZnInGaSe3S", "space_group": "P1", "property": "orbital make-up of the electronic states", "method": {"name": "r²SCAN+rVV10, with Löwdin's projections of the states", "program": "our DFT code", "known_error": "In our tests on 61 crystals, our DFT code and VASP agreed within 0.05 eV on a centre and 1 point on a share nine times in ten, but another choice of orbitals often changes a share by 10 to 60% of itself, and typically moves a centre by 0.1 eV, or by 0.3 for an early metal's d and 0.7 for a metal's p."}, "notes": ["Our DFT code projects the states on free atoms' orbitals, made orthogonal by Löwdin's method, and our own script averages over energy, so counts and shares are approximate.", "A shell's centre is the mean energy of the middle 80% of its filled states, over all its element's atoms, and its marks are the means around their 10% and 90% points. Its count includes its share of the bonds, so a formally empty shell has one too.", "In our tests against measurement (in arXiv:1505.05245 and arXiv:2007.11150), r²SCAN put the d states of Zn and Cd 1.6 to 3.2 eV too high.", "Energies are from the valence-band top, and states are counted down to −17 eV. A shell may have gaps between its marks, so its centre is a mean and needn't be a level. Weight in a distant band can pull a mark far out, and the centre too.", "The shares of the highest filled and the lowest empty state are means over any states that are degenerate with them. Those within 0.3 eV can differ, since a flatter band nearby can outweigh that state.", "The rest of the states lies in shells that aren't named, such as most elements' outer s, or in no orbital, as between the atoms. Most metals' empty p shells aren't projected on, so their neighbours' counts and shares take in part of that weight.", "These states are calculated without spin–orbit coupling, which would split In 5p and Se 4p.", "The remaining notes are on the crystal's structure and ground state.", "The gap in r²SCAN+rVV10 is typically 20 to 30% too narrow, by our tests."], "values": {"filled_shells": {"Zn 3d": {"electrons_per_atom": 10.0, "centre_eV": -6.24, "lower_mark_eV": -6.5, "upper_mark_eV": -5.6}, "In 5s": {"electrons_per_atom": 1.0, "centre_eV": -5.92, "lower_mark_eV": -12.7, "upper_mark_eV": -3.3}, "In 5p": {"electrons_per_atom": 1.6, "centre_eV": null, "lower_mark_eV": null, "upper_mark_eV": -1.3}, "Ga 4s": {"electrons_per_atom": 1.0, "centre_eV": -7.16, "lower_mark_eV": -13.1, "upper_mark_eV": -4.2}, "Ga 4p": {"electrons_per_atom": 1.7, "centre_eV": null, "lower_mark_eV": null, "upper_mark_eV": -1.6}, "Se 4p": {"electrons_per_atom": 4.6, "centre_eV": -2.15, "lower_mark_eV": -5.2, "upper_mark_eV": -0.5}, "S 3p": {"electrons_per_atom": 4.8, "centre_eV": -2.53, "lower_mark_eV": -5.6, "upper_mark_eV": -0.7}}, "shares_within_0.3_eV_of_the_valence_band_top_percent": {"Se 4p": 78, "S 3p": 14, "In 5p": 2, "Zn 3d": 2, "Ga 4p": 1, "the rest": 4}, "shares_within_0.3_eV_of_the_conduction_band_bottom_percent": {"In 5s": 28, "Se 4p": 23, "Ga 4s": 7, "S 3p": 6, "In 5p": 1, "the rest": 34}, "shares_of_the_highest_filled_state_percent": {"Se 4p": 78, "S 3p": 16, "Zn 3d": 2, "In 5p": 1, "the rest": 3}, "shares_of_the_lowest_empty_state_percent": {"In 5s": 29, "Se 4p": 20, "Ga 4s": 8, "S 3p": 5, "the rest": 38}}, "structure": {"cell": {"a": 5.647, "b": 5.648, "c": 6.715, "alpha": 65.14, "beta": 65.15, "gamma": 89.31}, "sites": [["Zn", "1a", 0, 0, 0], ["In", "1a", 0.5076, 0.4884, 0.004], ["Ga", "1a", 0.7571, 0.2443, 0.5103], ["Se", "1a", 0.1151, 0.0817, 0.2824], ["Se", "1a", 0.3762, 0.8862, 0.725], ["Se", "1a", 0.6166, 0.6255, 0.2828], ["S", "1a", 0.8935, 0.3619, 0.739]], "relaxed_in": "r²SCAN+rVV10", "starting_structure": "a calculated one from the Open Quantum Materials Database"}, "ground_state": {"method": "r²SCAN+rVV10", "program": "our DFT code", "energy_above_hull_meV_per_atom": 12, "magnetic_order": "none"}, "notes_on_the_results": {"notes": ["Part of In 5p lies far down, among the s bands, which pull its lower mark down to −12.7 eV, and can pull its centre too, which comes out at −5.20 eV, so neither is given as a value.", "Part of Ga 4p lies far down, among the s bands, which pull its lower mark down to −12.6 eV, and can pull its centre too, which comes out at −5.63 eV, so neither is given as a value."]}, "run_times": {"this_property": ["Our DFT code, r²SCAN+rVV10 single point with density of states (7 atoms, 5×5×5 k-mesh, 1,210-point k-mesh for the density of states): 46 s on 16 vCPUs (AMD EPYC)."]}}